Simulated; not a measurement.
{"material": "amorphous La₀.₈Si₀.₂O₁.₆ on Si", "family": "amorphous insulators on silicon, germanium and other cubic channels", "design": {"channel": "Si", "host": "La", "guest": "Si", "share": 0.2, "nitrogen": 0}, "what": "band alignment of amorphous La₀.₈Si₀.₂O₁.₆ and Si(001), as the mean of 10 stacks", "method": "A stack is periodic, with two abrupt interfaces on Si(001), and has no native oxide, interlayer, hydrogen or fixed charge. The insulator has just enough extra anions to take the electrons of the faces' cut bonds. The insulator was melted and quenched between the faces by the learned potential PET-MAD, with every mass set to 25 u, under restraints that keep the channel whole, its back bonds free of anions, the anions apart and the film unpolarised. Then r²SCAN relaxed it for up to about eight steps at one k-point, with the channel's inner planes held, and lined up the two sides by the potentials at their atoms. The insulator's edges are medians over 6 cells of the glass alone, which PET-MAD quenched and r²SCAN relaxed. They are from PBE0 with 1/ε∞ of exact exchange, in one snapshot of PET-MAD's zero-point and 300 K vibrations. The channel's edges are HSE06's at r²SCAN's lattice, with the valence edge raised as spin–orbit coupling raises r²SCAN's. The code is our DFT code, but for the channel's lattice and spin–orbit shift and the glass's ε∞, which are VASP's. The optical permittivity is from r²SCAN in VASP.", "check_against_measurements": {"summary": "This method failed its check, against internal photoemission from one group on 12 channels and photoemission from seven groups on silicon. Between channels, a change in the insulator's conduction edge over the channel's valence edge was 0.68 eV off (root mean square), where 0.5 was allowed and predicting no change gives 0.70. A change of insulator was 0.69 eV off for electrons, against 0.64, and 0.87 for holes, against 0.92. Without silica, both were about twice as far off as predicting no change. Against internal photoemission, the conduction edges of insulators other than silica lay 0.5 eV too low on silicon, on average, and 0.5 eV too high on germanium. Barriers for holes were 0.7 eV too high on average, and Al₂O₃'s and HfO₂'s on silicon 0.9 to 2.3 eV too high. Nine of the alloy channels weren't compared, SiGe among them. The channel's gap, which the barrier for electrons subtracts, is unchecked, as are the density, the permittivity and the bonds.", "properties": {}}, "caveats": ["The potential feels no long-range field, and it sets where the ions near the interface end up, and so the interface's dipole. Melting eight pairs again in r²SCAN moved their mean barriers by up to 0.7 eV, and the standard errors leave that out.", "A stack has a gap if r²SCAN gives it over 0.3 eV at its one k-point. The others are averaged in, and the mean is unsound if they are the majority.", "By our own rule, a cell is partly crystallised if its cations' strongest Bragg peak is over half a perfect crystal's. Glassy ones have 0.15 to 0.4 of it, and some lie between.", "The hybrid's gaps of these glasses can miss those of real films by about 2 eV either way. Silica's is 9.9 eV against a measured 8.9 (Afanas'ev and Stesmans, 2000)."], "against_photoemission": "This very pair wasn't compared. In the check's AlLaO₃ on Si, the insulator's conduction edge over the channel's valence edge is within 0.1 eV of one group's measured value, and the barrier for holes is 0.36 eV above what follows from that group's gap of the insulator. In the check's LaLuO₃ on Si, the insulator's conduction edge over the channel's valence edge is 0.12 eV below one group's measured value, and the barrier for holes is 0.21 eV above what follows from that group's gap of the insulator. In the check's LaScO₃ on Si, the insulator's conduction edge over the channel's valence edge is 0.18 eV below one group's measured value, and the barrier for holes is within 0.1 eV of what follows from that group's gap of the insulator. This design may miss by another amount.", "percent_of_stacks_with_a_gap": 80.0, "channel_gap_ev": 1.117, "values": {"electron_barrier_ev": 2.371, "hole_barrier_ev": 2.349, "insulator_gap_ev": 5.837, "density_g_cm3": 5.597, "optical_permittivity": 3.793}, "standard_errors_of_sampling": {"electron_barrier_ev": 0.162, "hole_barrier_ev": 0.162, "insulator_gap_ev": 0.046, "density_g_cm3": 0.043, "optical_permittivity": 0.048}, "standard_deviation_between_stacks_ev": 0.499, "with_the_glass_edges_from": {"r2scan": {"electron_barrier_ev": 1.679, "hole_barrier_ev": 1.342}, "hse06": {"electron_barrier_ev": 2.057, "hole_barrier_ev": 2.023}, "dielectric_dependent_pbe0_at_rest": {"electron_barrier_ev": 2.441, "hole_barrier_ev": 2.485}}, "partly_crystallised_but_counted_with_the_rest": {"stacks": "0 of 10", "cells_of_the_glass": "1 of 6"}, "definitions": "The barrier for holes is the channel's valence edge less the insulator's, and that for electrons is the insulator's conduction edge less the channel's. By our own rule, the glass's valence edge passes over one filled level for every 20 anions, which in oxides usually puts it 0.2 to 0.7 eV under the highest, and with nitrogen can put it further. Its conduction edge passes over up to as many empty levels that are spread over fewer than ten atoms.", "run_times": ["r²SCAN and HSE06 on the channel's crystal in our DFT code (8 atoms): 26 s on 16 vCPUs (Intel Xeon).", "melt, quench and vibrations of the glass with PET-MAD, 6 runs (91 atoms): 763 to 1,144 s each on 4 vCPUs (Intel Xeon).", "r²SCAN relaxation of the glass in our DFT code, 6 runs (91 atoms): 180 to 575 s each on 16 vCPUs (AMD EPYC, Intel Xeon).", "levels of the glass in our DFT code, once with HSE06 and twice with dielectric-dependent PBE0, 6 runs (91 atoms): 192 to 446 s each on 16 vCPUs (AMD EPYC, Intel Xeon).", "melt and quench of the insulator on the channel with PET-MAD, 10 runs (208 atoms): 545 to 1,108 s each on 16 vCPUs (AMD EPYC, Intel Xeon).", "r²SCAN relaxation of the stack in our DFT code, 10 runs (208 atoms): 118 to 236 s each on 16 vCPUs (AMD EPYC, Intel Xeon)."]}